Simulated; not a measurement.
{"formula": "YbPO4", "space_group": "I4_1/amd", "property": "a calculation that gave no result", "of": "the optical frequencies, with the atoms that move in each", "method": {"name": "lattice dynamics at Γ, starting from the crystal as relaxed in revTPSS", "program": "VASP 6.6.1", "in_general": "The harmonic frequencies at the zone centre of the primitive cell are calculated in the ground state's own method and magnetic order, for a metal or an insulator. They leave out the longitudinal shift, anharmonicity and the rest of the zone, so they can't show that a crystal is stable. Against 15 or more crystals' measurements, r²SCAN's and HSE06's highest frequency was typically 2 or 3% off, more if soft. Our DFT code gives the force constants, or VASP the forces on displaced atoms, from which our own scripts take them. The scripts impose the crystal's symmetry and the acoustic sum rule, and find the modes."}, "notes": ["Its times may leave out other runs that it had begun."], "structure": {"origin_choice": 2, "cell": {"a": 6.87, "c": 5.992}, "sites": [["Yb", "4a", 0, 0.75, 0.125], ["P", "4b", 0, 0.25, 0.375], ["O", "16h", 0, 0.0741, 0.2136]], "relaxed_in": "revTPSS", "starting_structure": "a measured one from the Crystallography Open Database"}, "notes_on_the_results": {"notes": ["It was stopped before it finished."]}, "run_times": {"this_calculation": ["VASP, revTPSS forces in one displaced cell for Γ phonons, unfinished (12 atoms, 9×9×9 k-mesh, spin-polarised): 4.0 h on 16 vCPUs (AMD EPYC)."]}}